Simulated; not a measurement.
{"formula": "Ni3Au2Al2", "space_group": "R-3m", "property": "electric field gradients and quadrupole couplings", "method": {"name": "r²SCAN", "program": "our DFT code", "known_error": "These runs use's own PAW data, which differ from the ground state's."}, "notes": ["The gradients are for atoms at rest. Vzz is the tensor's principal value of largest size. A coupling is the size of eQVzz/h, for the isotope's tabulated quadrupole moment Q (Stone, IAEA, INDC(NDS)-0833, 2021). A site's number counts its element's sites in the structure's order.", "Spin–orbit coupling is left out, which can move the gradients at and beside Au. In our tests it moved some heavy elements' by next to nothing, and Bi's in Bi₂Se₃ by over half."], "caution": "Some of these results are doubtful; see the notes after them.", "structure": {"cell": {"a": 4.066, "c": 20.228}, "sites": [["Ni", "3a", 0, 0, 0], ["Ni", "6c", 0, 0, 0.2646], ["Au", "6c", 0, 0, 0.1285], ["Al", "6c", 0, 0, 0.3846]], "relaxed_in": "r²SCAN", "starting_structure": "a calculated one from the Alexandria database"}, "values": {"sites": {"Ni1": {"Vzz_1e21_V_per_m2": -2.85, "asymmetry": 0.0, "isotope": "61Ni", "quadrupole_coupling_size_MHz": 11.2, "highest_NQR_line_MHz": 5.58}, "Ni2": {"Vzz_1e21_V_per_m2": 0.78, "asymmetry": 0.0, "isotope": "61Ni", "quadrupole_coupling_size_MHz": 3.07, "highest_NQR_line_MHz": 1.53}, "Au": {"Vzz_1e21_V_per_m2": -10.9, "asymmetry": 0.0, "Vzz_axis": "along c (towards a neighbouring Ni)", "isotope": "197Au", "quadrupole_coupling_size_MHz": 144, "highest_NQR_line_MHz": 72.0}, "Al": {"Vzz_1e21_V_per_m2": 2.32, "asymmetry": 0.0, "isotope": "27Al", "quadrupole_coupling_size_MHz": 8.23, "highest_NQR_line_MHz": 2.47}}}, "ground_state": {"method": "r²SCAN", "program": "our DFT code", "energy_above_hull_meV_per_atom": 99, "magnetic_order": "none"}, "notes_on_the_results": {"notes": ["By Löwdin's projections in our DFT code, Au's d orbitals hold 9.65 electrons, and dxy + dx²−y² − (dxz + dyz)/2 − dz² is +0.03, with z along the axis of Vzz. These counts move charge from anions to cations, so they compare only between sites with like neighbours, and to about 0.03 electron. A positive imbalance makes Vzz more positive, but uneven p orbitals, which aren't counted, often outweigh it.", "The gradient at Au is less sure than the known error says. Those of linear gold(I) were 11 to 38% too small, and those of square-planar gold(III) up to 1.9 mm/s off, most of all where the measured one is near zero.", "The gradient at Ni1 and Ni2 is less sure than the known error says. In our repeats of gradients over 0.3 × 10²¹ V/m² that passed our other checks, our DFT code's and VASP's sizes differed by over a quarter at 17 of 48 sites of Ni, against 4% of the sites of most other elements.", "At Ni1, Ni2 and Al, a coarser mesh of k-points may change the gradient by up to a quarter, or by 0.04 × 10²¹ V/m² where it is small."]}, "run_times": {"this_property": ["Our DFT code, r²SCAN single point with electric field gradients (7 atoms, 4,000 k-points): 1.8 min on 4 vCPUs (Intel Xeon).", "Our DFT code, r²SCAN single point with electric field gradients on a coarser k-mesh as a check (7 atoms, 2,048 k-points): 65 s on 4 vCPUs (Intel Xeon).", "Our DFT code, r²SCAN single point (7 atoms, 864 k-points): 20 s on 4 vCPUs (AMD EPYC).", "Together these used 13 vCPU-minutes."]}}